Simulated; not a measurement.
{"formula": "SrBiS2F", "space_group": "P4/nmm", "property": "point defect", "of": {"defect": "F vacancy"}, "method": {"name": "r²SCAN+rVV10 supercell at one k-point, searched from several starting structures in PBEsol, corrected for its size, and set against HSE06's band edges", "program": "VASP 6.6.1, with our DFT code for the band edges and the permittivity, and pydefect 0.10.1 for the correction", "known_error": "Seven anion vacancies' levels were 0.6 eV from measured ones on average; formation energies were 0.5 eV off for Schottky and Frenkel pairs, nearly all in halides, and a like calculation of neutral oxygen vacancies was 0.8 eV off."}, "notes": ["Charges from +1 to −1 were calculated, in a supercell of 80 atoms whose images lie 11.4 Å apart. There, at one mean-value k-point, away from Γ, VASP relaxed five defect structures with PBEsol, and then, with r²SCAN+rVV10, the best at each charge that the defect held. A relaxation stops, often at its first step in the second functional, once it is predicted to gain under 4 meV more in the first or 8 meV in the second, and that gain is counted. One that runs out of steps may have up to 50 meV left. The size correction (after Kumagai and Oba) uses a static permittivity taken as 15 to over 200 by axis. In our DFT code's perturbation theory with r²SCAN a polar vibration is imaginary, at 76i cm⁻¹, so the crystal has no static permittivity of its own, and that vibration is taken as real and very soft.", "The remaining notes are on the crystal's structure and ground state.", "The ground state's two gaps alone don't show whether spin–orbit coupling has inverted the bands.", "Without spin–orbit coupling, the gap in r²SCAN+rVV10 of a compound of Pb, Bi or Po can be far wider than the real one, as it is in PbTe and Bi₂Te₃.", "With spin–orbit coupling a gap in r²SCAN+rVV10 is usually too narrow, unless the bands are inverted, so it needn't be nearer the real one than the gap without."], "caution": "Some of these results are doubtful; see the notes after them.", "values": {"host_band_gap_eV": 1.22, "stable_charges": [1, 0], "transition_levels": [{"charges": "+1/0", "above_valence_band_eV": 1.22, "below_conduction_band_eV": 0.0, "kind": "shallow donor"}], "formation_energy_with_fermi_level_at_valence_band_top_eV": {"+1": -0.68, "0": 0.54}, "formation_energy_with_fermi_level_in_mid_gap_eV": -0.07, "growth_for_these_energies": {"favours_the_defect": "most", "chemical_potentials_from_elements_at_0_K_eV": {"F": -4.35}, "in_equilibrium_with": ["elemental Bi", "solid Sr₄Bi₆S₁₃ (structure by analogy)", "solid SrS from the Materials Project"]}, "opposite_growth": {"chemical_potentials_from_elements_at_0_K_eV": {"F": -3.86}, "in_equilibrium_with": ["elemental S", "solid Bi₂S₃ from the Materials Project", "solid SrF₂ from the Materials Project"], "adds_to_formation_energy_eV": 0.49}}, "structure": {"origin_choice": 2, "cell": {"a": 4.03, "c": 13.905}, "sites": [["Sr", "2c", 0.25, 0.25, 0.1031], ["Bi", "2c", 0.25, 0.25, 0.6315], ["S", "2c", 0.25, 0.25, 0.3891], ["S", "2c", 0.25, 0.25, 0.81], ["F", "2a", 0.75, 0.25, 0]], "relaxed_in": "r²SCAN+rVV10", "starting_structure": "a measured one from the Crystallography Open Database"}, "ground_state": {"method": "r²SCAN+rVV10", "program": "our DFT code", "energy_above_hull_meV_per_atom": 0, "magnetic_order": "none"}, "notes_on_the_results": {"notes": ["By its imaginary polar vibration the perfect crystal would distort at 0 K, and these numbers are for the undistorted form.", "Aligned by the mean electrostatic potential, HSE06's valence-band top lies 0.19 eV below r²SCAN+rVV10's, and its conduction-band bottom 0.04 eV above r²SCAN+rVV10's, whose gap is 1.00 eV with the supercell's settings. These values leave out spin–orbit coupling, which narrows the ground state's gap by 0.51 eV. Unless it is said below, a deep level stays put while those edges move, so its depth changes by that edge's shift.", "The level (+1/0) is shallow: no deeper state of its electron was found by a search that began in PBEsol, and a hydrogen-like model with a calculated band mass of 0.24 free-electron masses binds it by under 0.01 eV.", "At a charge of +1, its 4 nearest Sr (at first 2.47 Å away) move about 0.25 Å outwards, and its 4 nearest F (at first 2.85 Å away) move about 0.2 Å inwards.", "F₂ is taken as no richer than at 1000 K and 1 bar, and all else is at 0 K. With the Fermi level less than 0.68 eV above the valence-band top its energy is below zero, so it would form until it had pushed the Fermi level back."]}, "run_times": {"this_property": ["Our DFT code, r²SCAN single point, 2 runs (10 atoms): 7 s (36 k-points) and 11 s (243 k-points) on 4 vCPUs (AMD EPYC).", "Our DFT code, r²SCAN single point with band energies, 6 runs (10 atoms): from 6 s (36 k-points, bands at 8 k-points) to 10 s (147 k-points, bands at 4 k-points) on 4 vCPUs (AMD EPYC), summing to 48 s.", "Our DFT code, HSE06 single point with band energies (10 atoms, 98 k-points, bands at 1 k-point): 52 s on 16 vCPUs (AMD EPYC).", "Our DFT code, r²SCAN DFPT Γ-point phonons, permittivity and Born charges with their ground state (10 atoms, 128 k-points, 2,000-point k-mesh for the density and further k-points of its own for the field's response): 80 s on 16 vCPUs (AMD EPYC).", "pydefect, finite-size charge corrections, 5 runs: 3 to 4 s each on 4 vCPUs (AMD EPYC), summing to 17 s.", "Its runs, timed or not, include those on the perfect crystal, and any on an element, but not those behind its hull of competing phases."]}}